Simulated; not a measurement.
{"formula": "Mn3Br7Cl", "space_group": "P3m1", "property": "band gap", "method": {"name": "HSE06, without phonons or spin–orbit coupling", "program": "dft", "known_error": "In our tests HSE06 and r²SCAN disagreed on which magnets are half-metals, as on Co₂MnSi and Co₂FeSi, and we have no test of one spin's gap against measurement."}, "notes": ["HSE06 exaggerates a metal's splitting of the spins, and can make a half-metal of one that really has no such gap, or no moments.", "The calculation keeps the crystal's symmetry, so it could miss a gap that needs orbitals or charges to order, or atoms to pair.", "The remaining notes are on the crystal's structure and ground state.", "r²SCAN+U+rVV10 can choose the wrong magnetic order, or give one to a crystal that really has none."], "caution": "The crystal's structure or ground state is in some doubt; see the notes after the results.", "structure": {"cell": {"a": 7.426, "c": 6.098}, "sites": [["Mn", "3d", 0.168, 0.832, 0], ["Br", "1a", 0, 0, 0.2621], ["Br", "3d", 0.4961, 0.5039, 0.2404], ["Br", "3d", 0.8359, 0.1641, 0.7654], ["Cl", "1b", "1/3", "2/3", 0.7659]], "relaxed_in": "r²SCAN+U+rVV10 (U = 1.7 eV on Mn)", "starting_structure": "a calculated one from the Alexandria database"}, "values": {"band_gap_eV": 0.0, "gap_of_one_spin_eV": 4.21, "sizes_of_the_largest_moments_within_atomic_spheres_μB": {"Mn": 4.25, "Cl": 0.11, "Br": 0.1}}, "ground_state": {"method": "r²SCAN+U+rVV10", "program": "dft", "energy_above_hull_meV_per_atom": 71, "band_gap_eV": 0.0, "magnetic_order": "ferromagnetic"}, "notes_on_the_results": {"notes": ["It is a half-metal in HSE06: the minority spin has a gap of 4.21 eV, with the Fermi level about 1.0 eV above the gap's lower edge.", "In r²SCAN+U+rVV10 it is a half-metal too.", "The remaining notes are on the crystal's structure and ground state.", "The crystal comes out as a metal with its U, which suits insulators: a U favours moments, and an order of charges or orbitals that would open a gap can be missed."]}, "run_times": {"this_property": ["HSE06 single point with band energies (11 atoms, 80 k-points, bands at 9 k-points, spin-polarised): 2.2 min on 16 vCPUs (AMD EPYC).", "HSE06 single point with band energies (11 atoms, 80 k-points, bands at 9 k-points, spin-polarised): 68 s on 32 vCPUs (AMD EPYC).", "PBEsol+U single point, 2 runs (11 atoms, 9 k-points, spin-polarised): 5 to 6 s each on 4 vCPUs (AMD EPYC).", "PBEsol+U search for the lowest filling of the orbitals (11 atoms, 9 k-points, spin-polarised, light settings): 4 s on 4 vCPUs (AMD EPYC).", "Together these used 73 vCPU-minutes."]}}